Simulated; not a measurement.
{"formula": "MgO", "space_group": "Fm-3m", "property": "the electronic and static permittivities, Born charges and optical vibrations at Γ", "method": {"name": "the dielectric response, starting from the crystal as relaxed in r²SCAN0", "program": "our DFT code", "run_in": "r²SCAN0", "as_run": ["Our DFT code calculated the response to a field and the vibrations at Γ by perturbation theory in r²SCAN0, for the relaxed crystal."], "by_quantity": ["birefringence: r²SCAN0, of the electrons alone, at long wavelengths; in size", "refractive index: r²SCAN0, of the electrons alone, at long wavelengths"], "in_general": "Perturbation theory gives the electronic permittivity and, except in most magnets, the Born charges. Where it can't take the ground state's functional, another stands in. Harmonic vibrations give the ions' part. Against measurements, r²SCAN's electronic permittivity was typically 5% off (HSE06's 2%), at worst 31% high or 66% low, and the top frequency 3%. Across 120 crystals, r²SCAN's static permittivity was typically 4% off below 20, and 21% above. Our DFT code gives the electrons' response and force constants. A repeat uses VASP. Our own scripts take slopes where runs give only forces or Berry phases, impose symmetry and sum rules, find the modes, and apply Gonze and Lee's formulas."}, "notes": ["Our DFT code calculated the response to a field and the vibrations at Γ by perturbation theory in r²SCAN0, for the relaxed crystal."], "values": {"electronic_permittivity": 2.84, "static_permittivity": 9.3, "refractive_index": 1.685, "birefringence": 0, "lowest_optical_vibration_at_Γ_in_cm⁻¹": 414, "highest_vibration_at_Γ_without_the_longitudinal_shift_in_cm⁻¹": 414, "highest_vibration_at_Γ_with_the_longitudinal_shift_in_cm⁻¹": 747}, "structure": {"cell": {"a": 4.175}, "sites": [["Mg", "4a", 0, 0, 0], ["O", "4b", 0.5, 0.5, 0.5]], "relaxed_in": "r²SCAN0", "starting_structure": "a measured one from the Crystallography Open Database"}, "notes_on_the_results": {"notes": ["Electronic permittivity ε∞, with the ions held: 2.84. Well below the gap and above the vibrations, the mean gives a refractive index of 1.685.", "Born charges in e, as means over directions: Mg +1.98, O −1.98.", "Static permittivity, with the ions free and the cell held: 9.25. The ions' part comes from the vibration at 414 cm⁻¹, whose kinetic energy is 60% O and 40% Mg.", "Optical vibrations at Γ, without the longitudinal shift, in cm⁻¹: 414* (×3). Those marked * are infrared-active. With the field that a long polar wave brings, the highest frequency in any direction is 747 cm⁻¹."]}, "run_times": {"this_calculation": ["Our DFT code, r²SCAN0 DFPT Γ-point phonons with their ground state (2 atoms, 8×8×8 k-mesh): 8 s on 16 vCPUs (Intel Xeon).", "Our DFT code, r²SCAN0 single point (2 atoms, 5×5×5 k-mesh): 5 s on 16 vCPUs (Intel Xeon).", "Our DFT code, r²SCAN0 DFPT permittivity and Born charges with their ground state (2 atoms, 5×5×5 k-mesh): 3 s on 16 vCPUs (Intel Xeon).", "Together these used 4.3 vCPU-minutes."]}}